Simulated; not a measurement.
{"formula": "NiHfCl6", "space_group": "P-31c", "property": "orbital make-up of the electronic states", "method": {"name": "r²SCAN+U+rVV10 (U = 2.4 eV on Ni), with Löwdin's projections of the states", "program": "our DFT code", "known_error": "In our tests on eleven compounds of Cr to Ni, VASP's U, which acts on other orbitals than our DFT code's, gave the d states 1 to 9 points more of the valence edge, in one made the lowest empty state another band's, and moved the d states' centre up by up to 0.4 eV and the anion's p down by up to 0.6 in the five where those were compared, while another choice of orbitals often changes a share by 10 to 60% of itself."}, "notes": ["Our DFT code projects the states on free atoms' orbitals, made orthogonal by Löwdin's method, and our own script averages over energy, so counts and shares are approximate.", "A shell's centre is the mean energy of the middle 80% of its filled states, over all its element's atoms, and its marks are the means around their 10% and 90% points. Its count includes its share of the bonds, so a formally empty shell has one too.", "Energies are from the valence-band top, and states are counted down to −12 eV, or −17 for Hf 5d and Cl 3p. A shell may have gaps between its marks, so its centre is a mean and needn't be a level. Weight in a distant band can pull a mark far out, and the centre too.", "The U lowers the filled states of the shell that it acts on and raises the empty ones, so these figures depend on its size.", "The shares of the highest filled and the lowest empty state are means over any states that are degenerate with them. Those within 0.3 eV can differ, since a flatter band nearby can outweigh that state.", "The rest of the states lies in shells that aren't named, such as most elements' outer s, or in no orbital, as between the atoms. Most metals' empty p shells aren't projected on, so their neighbours' counts and shares take in part of that weight.", "These states are calculated without spin–orbit coupling, which would split Hf 5d.", "The remaining notes are on the crystal's structure and ground state.", "In our tests on five chlorides and bromides, the gap in r²SCAN with a U was up to 1.5 eV too narrow.", "r²SCAN+U+rVV10 can choose the wrong magnetic order, or give one to a crystal that really has none."], "values": {"filled_shells": {"Ni 3d": {"electrons_per_atom": 8.3, "centre_eV": -2.83, "lower_mark_eV": -4.7, "upper_mark_eV": -1.0}, "Hf 5d": {"electrons_per_atom": 2.4, "centre_eV": null, "lower_mark_eV": null, "upper_mark_eV": -1.2}, "Cl 3p": {"electrons_per_atom": 5.4, "centre_eV": -1.71, "lower_mark_eV": -3.6, "upper_mark_eV": -0.3}}, "shares_within_0.3_eV_of_the_valence_band_top_percent": {"Cl 3p": 89, "Ni 3d": 10, "the rest": 1}, "shares_within_0.3_eV_of_the_conduction_band_bottom_percent": {"Ni 3d": 78, "Cl 3p": 15, "Hf 5d": 5, "the rest": 2}, "shares_of_the_highest_filled_state_percent": {"Cl 3p": 90, "Ni 3d": 10}, "shares_of_the_lowest_empty_state_percent": {"Ni 3d": 77, "Cl 3p": 14, "Hf 5d": 6, "the rest": 2}}, "structure": {"cell": {"a": 6.155, "c": 11.708}, "sites": [["Ni", "2a", 0, 0, 0.25], ["Hf", "2c", "1/3", "2/3", 0.25], ["Cl", "12i", 0.0165, 0.3287, 0.131]], "relaxed_in": "r²SCAN+U+rVV10 (U = 2.4 eV on Ni)", "starting_structure": "a calculated one, made by putting other elements into a structure from the Materials Project or the Crystallography Open Database and relaxing it with the learned potential PET-OMat"}, "ground_state": {"method": "r²SCAN+U+rVV10", "program": "our DFT code", "energy_above_hull_meV_per_atom": 0, "magnetic_order": "antiferromagnetic"}, "notes_on_the_results": {"notes": ["Part of Hf 5d lies far down, among the s bands, which pull its lower mark down to −13.9 eV, and can pull its centre too, which comes out at −3.90 eV, so neither is given as a value."]}, "run_times": {"this_property": ["Our DFT code, r²SCAN+U+rVV10 single point with density of states (16 atoms, 75 k-points, 605-point k-mesh for the density of states, spin-polarised): 2.4 min on 16 vCPUs (Intel Xeon)."]}}